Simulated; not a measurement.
{"series": "Knocking Ti, kicked with any ligands of its own, off bare TiN(100), along the normal, after a modification (added O)", "what_changes": "the coverage, and with it the site", "about": "These values are gathered from the members' own records, and the series may have further members that aren't given here. A pair of members is compared in the methods that have both. The methods disagree on it if two put it in opposite orders, each by more than any stated margin, and it's otherwise too close to tell if one is within that margin. Signs are counted likewise. A percentage is null where the mean size is within the margin. Agreement between methods doesn't show that they're right.", "quantities": [{"quantity": "the least kick that takes it off, in eV", "methods_and_checks": ["Molecular dynamics in r²SCAN in VASP, on few k-points, with each threshold found to within 3%. Where surfaces are compared, each has one site, chosen for its few bonds to the host, and beside a foreign atom if any is. It needn't be the easiest site. A group's atoms all get the same velocity, and the threshold for a recoil of just one of them could be quite different. A sample was searched again in other functionals. Three thresholds in r²SCAN were checked against electron-beam damage. A threshold's largest part is the energy to free an atom, which was checked by 24 elements' cohesive energies, without zero-point or spin–orbit terms. In r²SCAN those are a mean of 0.36 eV (6%) off, and the differences between elements 0.51 eV (25%), of which 94% have the right sign. The three thresholds meet the marks that were set beforehand, and those differences miss theirs, of 20%. Neither check has a surface of this sort, so it's unchecked."], "members": [{"member": "none: Ti from atom 48, with 5 bonds to N", "r²SCAN": 9.03}, {"member": "1 in the cell, or 1.4 per nm²: TiO from atom 54, with 5 bonds to N", "r²SCAN": 7.69}, {"member": "2 in the cell, or 2.8 per nm²: TiO from atom 48, with 5 bonds to N", "r²SCAN": 7.29}, {"member": "6 in the cell, or 8.4 per nm²: Ti from atom 51, with 5 bonds to N and O", "r²SCAN": 19.1}, {"member": "8 in the cell, or 11.2 per nm²: Ti from atom 43, with 5 bonds to N and O", "r²SCAN": 22.5}, {"member": "16 in the cell, or 22.4 per nm²: Ti from atom 35, with 5 bonds to O", "r²SCAN": 14.3}]}, {"quantity": "the frozen removal energy, in eV", "methods_and_checks": ["In VASP, on few k-points. The energy to take the kicked atoms far away with every atom frozen, theirs and the slab's, as single points on the r²SCAN structure. The slab and the free atoms are each neutral, and each the lowest that a few starting spins led to. The other methods start from r²SCAN's electronic states, and only rVV10 has long-range dispersion. Nothing relaxes, so it's more than a desorption energy. It can't be measured."], "members": [{"member": "none: Ti from atom 48, with 5 bonds to N", "r²SCAN": 9.31, "r²SCAN+rVV10": 9.62, "PBEsol": 10.83, "RPBE": 8.89}, {"member": "1 in the cell, or 1.4 per nm²: TiO from atom 54, with 5 bonds to N", "r²SCAN": 7.71, "r²SCAN+rVV10": 8.02, "PBEsol": 8.21, "RPBE": 6.74}, {"member": "2 in the cell, or 2.8 per nm²: TiO from atom 48, with 5 bonds to N", "r²SCAN": 7.42, "r²SCAN+rVV10": 7.74, "PBEsol": 7.95, "RPBE": 6.48}, {"member": "6 in the cell, or 8.4 per nm²: Ti from atom 51, with 5 bonds to N and O", "r²SCAN": 18.31, "r²SCAN+rVV10": 18.56, "PBEsol": 18.89, "RPBE": 16.86}, {"member": "8 in the cell, or 11.2 per nm²: Ti from atom 43, with 5 bonds to N and O", "r²SCAN": 18.56, "r²SCAN+rVV10": 18.81, "PBEsol": 19.29, "RPBE": 17.23}, {"member": "16 in the cell, or 22.4 per nm²: Ti from atom 35, with 5 bonds to O", "r²SCAN": 14.54, "r²SCAN+rVV10": 14.82, "PBEsol": 15.18, "RPBE": 13.07}], "agreement": {"margin": 0.1, "all methods": {"on_each_member's_sign": {"agree": 6, "disagree": 0}, "on_each_pair's_order": {"agree": 15, "disagree": 0}}, "r²SCAN+rVV10 against r²SCAN": {"on_each_member's_sign": {"agree": 6, "disagree": 0}, "on_each_pair's_order": {"agree": 15, "disagree": 0}, "mean_difference": 0.287, "mean_absolute_difference_as_percent_of_the_mean_size": 2.3, "mean_absolute_difference_in_changes_between_members_as_percent_of_their_mean_size": 0.6}, "PBEsol against r²SCAN": {"on_each_member's_sign": {"agree": 6, "disagree": 0}, "on_each_pair's_order": {"agree": 15, "disagree": 0}, "mean_difference": 0.75, "mean_absolute_difference_as_percent_of_the_mean_size": 5.9, "mean_absolute_difference_in_changes_between_members_as_percent_of_their_mean_size": 6.2}, "RPBE against r²SCAN": {"on_each_member's_sign": {"agree": 6, "disagree": 0}, "on_each_pair's_order": {"agree": 15, "disagree": 0}, "mean_difference": -1.1, "mean_absolute_difference_as_percent_of_the_mean_size": 8.7, "mean_absolute_difference_in_changes_between_members_as_percent_of_their_mean_size": 7.7}}}]}